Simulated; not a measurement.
{"formula": "Zn4In2O7", "space_group": "P6_3/mmc", "property": "Bader charges", "method": {"name": "r²SCAN, with Bader's analysis of the density", "program": "our DFT code", "known_error": "In our tests on over 100 crystals, our DFT code's and VASP's mean charges of an element differed by 0.01 e in the median, and by about 0.3 e at most, in perchlorates, where our DFT code's match a calculation with all the electrons."}, "notes": ["A Bader charge is not an oxidation state: in a salt it's usually smaller, and in an alloy it also counts how the atoms share the space.", "Our own script averages the atoms' charges, and gives any maximum of the density on a bond between two like atoms of a non-metal or metalloid to those atoms.", "The remaining notes are on the crystal's structure and ground state.", "The gap of an oxide of Zn, Cd, In or tetravalent Sn in r²SCAN is often half the real one."], "structure": {"cell": {"a": 3.388, "c": 33.008}, "sites": [["Zn", "4e", 0, 0, 0.1665], ["Zn", "4f", "1/3", "2/3", 0.0906], ["In", "2a", 0, 0, 0], ["In", "2c", "1/3", "2/3", 0.25], ["O", "2b", 0, 0, 0.25], ["O", "4e", 0, 0, 0.1071], ["O", "4f", "1/3", "2/3", 0.0314], ["O", "4f", "1/3", "2/3", 0.1836]], "relaxed_in": "r²SCAN", "starting_structure": "a calculated one from the Alexandria database"}, "values": {"mean_charges_e": {"Zn": 1.29, "In": 1.95, "O": -1.29}, "mean_basin_volumes_Å3": {"Zn": 11.0, "In": 12.2, "O": 13.7}}, "ground_state": {"method": "r²SCAN", "program": "our DFT code", "energy_above_hull_meV_per_atom": 79, "magnetic_order": "none"}, "run_times": {"this_property": ["Our DFT code, r²SCAN single point with Bader charges (26 atoms, 242 k-points): 13 s on 16 vCPUs (AMD EPYC)."]}}